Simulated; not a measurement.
{"material": "amorphous Hf₇₈La₁₄Si₈ oxide", "family": "amorphous high-κ oxides", "design": {"base": "Hf", "second": "La", "second_percent": 14, "third": "Si", "third_percent": 8, "fourth": null, "fourth_percent": 0, "nitrogen": 0}, "nominal_atomic_percent": {"Hf": 26.62, "La": 4.78, "O": 65.87, "Si": 2.73}, "method": "One cell of this glass, which learned potentials quenched from the melt and DFT then relaxed. One cell's values scatter about the glass's. Springs kept the hot anions from pairing. So fast a quench leaves more disorder than a real glass has, and the composition may really crystallise or unmix. VASP then calculated the cells in r²SCAN+rVV10 at one k-point, without spin. A cell counts as relaxed if no force is over 0.15 eV/Å. A learned potential proposes how the ions follow a strain or a field, and directions in which it slides are pinned. That can leave one cell's modulus a fifth too high. The moduli are Voigt's averages, an upper bound. Neighbours are counted within 1.32 times the cation's usual distance to its three nearest anions, and their means are over the cations. The mean bond length averages each kind of bond's median. The formation energy is from the elements' crystals and molecules, whose runs had their own cutoff and k-meshes, with no correction. The electrons' responses are plain r²SCAN's. The spectrum is of independent electrons on a finer mesh, with the empty bands raised by HSE06's shift. Tauc's line is fitted where α is 30,000 to 200,000 per cm, and no gap is given where it ends well below the cells' lowest transitions. The index is at 633 nm, from ε∞ in a finite field, with that spectrum's dispersion.", "check_against_measurements": {"summary": "Against measurements on dense films and bulk glasses of oxides and oxynitrides, this method's mean error, and its root-mean-square error in a change, were: density 1% low and 5% (45 cases); Young's modulus 18% low and 21% (29 cases); index 1% high and 3% (34 cases); dielectric constant κ 3% low and 37% (76 cases); Tauc gap 13% low and 23% (31 cases, and 1 with no value). Over amorphous materials of all sorts, they were 1% high and 2% for 50 bond lengths, and 1% high and 13% for 53 coordination numbers. No formation energy or thermal conductivity was compared.", "properties": {"density": {"bar": "met", "least_change_taken_as_resolved": "12%"}, "Young's modulus": {"bar": "missed, with an error in a change of 21% (23% among films), against a bar of 11% and 64% for predicting no change", "least_change_taken_as_resolved": "26%"}, "refractive index": {"bar": "missed, with an error in a change of 4.1% among films, against a bar of 3.5% and 19% for predicting no change", "least_change_taken_as_resolved": "7%"}, "dielectric constant κ": {"bar": "missed, with an error in a change of 37% (45% among films), against a bar of 15% and 90% for predicting no change", "least_change_taken_as_resolved": "57%"}, "Tauc gap": {"bar": "missed, with an error in a change of 23%, against a bar of 9% and 39% for predicting no change", "least_change_taken_as_resolved": "26%"}, "mean bond length": {"bar": "missed, with an error in a change of 2.7% among films, against a bar of 2% and 22% for predicting no change", "least_change_taken_as_resolved": "4%"}, "mean coordination number": {"bar": "missed, with an error in a change of 13% (15% among films), against a bar of 10% and 69% for predicting no change", "least_change_taken_as_resolved": "17%"}}}, "atoms_in_the_cell": {"Hf": 26, "La": 6, "O": 65, "Si": 2}, "density_g_per_cm3": 8.488, "youngs_modulus_gpa": 130.17, "mean_coordination": 6.206, "mean_bond_length_angstrom": 2.149, "formation_energy_ev_per_atom": -3.721, "bulk_modulus_gpa": 132.14, "shear_modulus_gpa": 48.723, "failures": [], "structure_from_the_learned_potential": {"cubic_cell_side_angstrom": 10.907, "positions_angstrom": {"Hf": [[0.103, 3.268, 5.519], [3.378, 2.221, 4.595], [4.645, 10.45, 9.053], [9.464, 0.165, 5.817], [6.116, 1.762, 0.936], [0.527, 8.096, 5.539], [5.893, 7.218, 3.255], [9.663, 5.424, 7.748], [6.197, 4.796, 6.041], [7.29, 2.189, 4.421], [0.987, 3.881, 2.144], [1.894, 5.318, 9.98], [9.52, 6.391, 0.25], [4.118, 4.162, 1.404], [1.348, 8.567, 9.274], [4.037, 3.09, 7.799], [3.811, 7.681, 0.04], [1.964, 0.014, 7.143], [1.172, 7.481, 2.21], [7.984, 7.877, 6.424], [3.813, 9.937, 2.573], [9.019, 5.408, 3.81], [9.245, 8.678, 3.142], [3.185, 5.367, 4.391], [6.63, 9.285, 0.502], [0.977, 0.201, 3.353]], "La": [[2.124, 1.314, 10.79], [9.398, 1.188, 0.955], [6.333, 5.102, 9.831], [5.33, 10.509, 5.605], [3.97, 7.406, 6.993], [7.364, 1.659, 8.514]], "O": [[10.038, 7.192, 6.764], [5.064, 5.146, 7.716], [7.642, 5.95, 7.078], [2.095, 10.706, 1.742], [10.238, 8.024, 1.477], [7.789, 2.23, 10.709], [9.278, 9.087, 5.226], [3.471, 1.204, 8.918], [3.413, 1.502, 6.466], [6.112, 8.423, 6.475], [9.934, 3.362, 7.692], [1.474, 8.621, 7.256], [4.143, 2.084, 1.098], [0.123, 5.127, 0.737], [10.799, 1.948, 9.842], [5.53, 3.023, 9.117], [2.263, 6.983, 5.276], [5.346, 8.613, 9.828], [1.039, 8.972, 3.612], [0.341, 5.836, 8.884], [1.817, 4.212, 5.386], [9.907, 10.627, 3.02], [8.492, 10.183, 10.554], [0.555, 1.89, 1.818], [5.445, 10.571, 1.713], [7.475, 8.838, 2.345], [4.301, 3.848, 5.586], [4.883, 8.768, 3.898], [6.001, 3.865, 0.911], [10.408, 7.0, 3.868], [2.983, 9.496, 10.239], [3.101, 8.171, 1.929], [4.618, 5.625, 2.777], [2.243, 3.781, 0.467], [9.785, 4.868, 5.706], [10.373, 3.949, 3.433], [8.521, 5.86, 1.855], [5.039, 6.274, 5.087], [1.818, 5.716, 2.814], [7.92, 7.784, 10.466], [6.744, 2.899, 6.429], [2.976, 3.569, 3.068], [3.998, 5.611, 10.824], [7.714, 7.088, 4.343], [5.941, 0.18, 7.714], [7.537, 0.313, 5.329], [9.525, 0.785, 7.737], [0.579, 10.429, 5.634], [5.541, 7.663, 1.241], [3.132, 0.109, 4.139], [2.888, 7.065, 9.038], [3.696, 9.799, 7.305], [10.297, 8.264, 9.731], [7.503, 1.68, 2.446], [1.623, 7.257, 0.164], [8.679, 5.342, 9.593], [8.359, 9.046, 8.064], [1.111, 10.58, 8.881], [2.565, 3.986, 8.645], [7.335, 4.283, 4.267], [0.867, 1.858, 7.14], [1.282, 1.9, 4.38], [5.332, 1.71, 4.189], [6.044, 0.263, 10.367], [9.434, 1.955, 4.992]], "Si": [[8.811, 8.89, 9.595], [10.584, 1.968, 8.262]]}}, "structure_relaxed_by_dft": {"cubic_cell_side_angstrom": 10.873, "positions_angstrom": {"Hf": [[0.099, 3.263, 5.511], [3.363, 2.222, 4.584], [4.625, 10.404, 9.026], [9.438, 0.153, 5.78], [6.091, 1.761, 0.913], [0.527, 8.085, 5.517], [5.887, 7.194, 3.237], [9.629, 5.413, 7.72], [6.188, 4.784, 6.016], [7.274, 2.171, 4.41], [1.001, 3.864, 2.162], [1.884, 5.293, 9.959], [9.523, 6.39, 0.225], [4.101, 4.149, 1.395], [1.339, 8.531, 9.243], [4.027, 3.075, 7.772], [3.795, 7.656, 0.04], [1.966, 0.023, 7.142], [1.159, 7.454, 2.205], [7.962, 7.85, 6.398], [3.792, 9.902, 2.562], [8.993, 5.385, 3.783], [9.211, 8.643, 3.131], [3.187, 5.362, 4.375], [6.607, 9.246, 0.496], [0.967, 0.212, 3.342]], "La": [[2.104, 1.287, 10.765], [9.361, 1.213, 0.974], [6.325, 5.096, 9.797], [5.294, 10.479, 5.579], [3.96, 7.373, 6.975], [7.348, 1.628, 8.483]], "O": [[10.013, 7.174, 6.747], [5.054, 5.122, 7.705], [7.614, 5.932, 7.08], [2.063, 10.634, 1.721], [10.205, 8.029, 1.46], [7.766, 2.243, 10.663], [9.269, 9.043, 5.207], [3.426, 1.175, 8.864], [3.412, 1.486, 6.439], [6.09, 8.387, 6.456], [9.911, 3.361, 7.665], [1.475, 8.598, 7.232], [4.117, 2.065, 1.106], [0.141, 5.129, 0.758], [10.766, 1.952, 9.825], [5.497, 2.988, 9.121], [2.265, 6.975, 5.243], [5.329, 8.571, 9.786], [1.018, 8.949, 3.596], [0.336, 5.837, 8.867], [1.811, 4.208, 5.364], [9.851, 10.606, 3.05], [8.471, 10.162, 10.529], [0.565, 1.867, 1.832], [5.424, 10.532, 1.698], [7.431, 8.792, 2.34], [4.289, 3.841, 5.575], [4.869, 8.74, 3.878], [5.987, 3.857, 0.919], [10.39, 6.97, 3.838], [2.981, 9.474, 10.203], [3.085, 8.131, 1.932], [4.605, 5.61, 2.761], [2.227, 3.755, 0.47], [9.748, 4.867, 5.682], [10.33, 3.925, 3.419], [8.509, 5.873, 1.842], [5.039, 6.251, 5.065], [1.824, 5.692, 2.804], [7.884, 7.757, 10.419], [6.722, 2.888, 6.419], [2.972, 3.557, 3.058], [3.975, 5.591, 10.791], [7.71, 7.072, 4.338], [5.905, 0.191, 7.683], [7.511, 0.294, 5.298], [9.512, 0.785, 7.7], [0.587, 10.41, 5.613], [5.525, 7.616, 1.226], [3.105, 0.117, 4.114], [2.881, 7.037, 9.017], [3.685, 9.752, 7.278], [10.257, 8.22, 9.711], [7.471, 1.673, 2.431], [1.609, 7.241, 0.158], [8.657, 5.325, 9.568], [8.344, 9.045, 8.025], [1.077, 10.539, 8.868], [2.551, 3.971, 8.616], [7.307, 4.268, 4.252], [0.891, 1.865, 7.134], [1.272, 1.912, 4.373], [5.313, 1.711, 4.173], [6.026, 0.253, 10.324], [9.396, 1.958, 4.981]], "Si": [[8.782, 8.872, 9.561], [10.561, 1.966, 8.241]]}}, "run_times": ["melt and quench on the learned potential PET-MAD-S 1.6 (with VASP's single points, to correct its pressure), 6 runs (97 to 102 atoms): 3,108 to 7,745 s each on 4 vCPUs (AMD EPYC, Intel Xeon).", "r²SCAN+rVV10 relaxation in VASP, 6 runs (97 to 102 atoms): 506 to 3,589 s each on 16 vCPUs (AMD EPYC, Intel Xeon).", "r²SCAN response to a field in VASP, 4 runs (97 to 102 atoms): 1,177 to 2,418 s each on 16 vCPUs (AMD EPYC, Intel Xeon).", "r²SCAN+rVV10 force constants in VASP, 4 runs (97 to 102 atoms): 748 to 1,043 s each on 16 vCPUs (AMD EPYC, Intel Xeon).", "r²SCAN+rVV10 elastic constants in VASP, 6 runs (97 to 102 atoms): 1,094 to 1,915 s each on 16 vCPUs (AMD EPYC, Intel Xeon).", "HSE06 levels in VASP, 4 runs (97 to 102 atoms): 266 to 398 s each on 16 vCPUs (AMD EPYC, Intel Xeon).", "r²SCAN optical spectrum in VASP, 4 runs (97 to 102 atoms): 633 to 1,116 s each on 16 vCPUs (AMD EPYC, Intel Xeon)."]}